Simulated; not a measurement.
{"step": "Al(C2H5)(CH3)* → Al(C2H5)* + CH3*", "face": "Al₃Ta(110)", "about": "Part of a network of reactions for the thermal atomic layer deposition of Al3Ta on itself. The slab was cut from the crystal at rev-vdW-DF2's lattice (a = 3.846, c = 8.550 Å), and is 8.1 Å thick, with its lowest 57% of atoms held and Al outermost. In rev-vdW-DF2 it had the lowest surface energy of 23 endings of 9 low-index faces that aren't polar, each in its smallest cell, at chemical potentials midway between those of the film's equilibria with its two neighbouring solids. In rev-vdW-DF2's tests of this slab with Cl, CO and an adatom, a finer k-mesh than the energies' moved an energy of adsorption by up to 0.01 eV (0.7%), a wider cell (where the site was the same) by 0.01 eV (0.6%), and more held layers by 0.04 eV (2.3%), where the percentages are of those energies' mean size.", "method": "Plane-wave PAW DFT in our DFT code. rev-vdW-DF2 made the structures and vibrations, from starts that learned potentials proposed, and r²SCAN+rVV10, optB88-vdW and RPBE are single points on those structures. optB88-vdW is close kin to rev-vdW-DF2, so their agreement shows little, and RPBE has no dispersion, so it binds large fragments too weakly. A star marks what is adsorbed. Each fragment is alone in its cell on a clean face, where a film that grows is crowded and rough. Energies are electronic, with no zero-point energy unless they say so. The slab is Al66Ta18, with its lowest 48 atoms held, in a cell of 1.40 nm² by 27.5 Å, with a dipole correction. Its k-mesh is 2×2 shifted for structures and 3×3 for energies, which are extrapolated from a Gaussian smearing of 0.2 eV. Each energy had a search for lower electronic states. rev-vdW-DF2's also tested for a magnet, and the other methods have spin only where it found one. Wavenumbers are with the slab held still, so by the reduced mass the stretch of a bond to one of its atoms is too low, by up to about half where that atom is much the lighter. Reactants and products are each at their lowest found, and apart, from runs that aren't among those timed here. Atoms count as bonded within 1.22 times the sum of their covalent radii plus 0.1 Å, and hollows of different stacking aren't told apart.", "search": "The learned potential PET-MAD began 18 scans and 40 guesses with the bonds half made, and refined the lowest, which it also tried at 24 other places. Another learned potential climbed from 32 copies of the lowest tops. DFT tried 5 of the lowest paths, and a lower one may exist. Moves between sites and conformers are taken to be faster than the step. One calculator jumped between all these structures, which is the likely cause of any warning on its trajectory's energy.", "known_errors": ["Against 15 barriers of small molecules on Ru, Rh, Ir and NiAl, derived from measurements (three are those of functionals that match molecular beams, one of them RPBE), the mean absolute error was 0.41 eV (46% of the mean size) in rev-vdW-DF2, 0.50 (55%) in r²SCAN+rVV10, 0.35 (39%) in optB88-vdW and 0.16 (18%) in RPBE. On average rev-vdW-DF2 put the 7 from the gas 0.56 eV (77%) too low, the 5 splittings on the surface 0.29 eV (31%) too low and the 3 recombinations 0.28 eV (22%) too high. In rev-vdW-DF2, 29 differences between them of over 0.2 eV (0.87 on average) were 58% off, and 86% had the right sign. So rev-vdW-DF2 missed our pass mark (0.2 eV and 25%, with differences under 50% off and 85% right in sign). RPBE met it. Trends between faces are barely tested. No measured case had a halogen, a precursor or a large ligand, or was on Mo or a silicide.", "In all 26 whole reactions that were checked against tabulated enthalpies (of metal halides, carbonyls and RuO₄), all four methods put the way from the gaseous precursor to the film too far uphill, by a mean 1.6 to 1.9 eV a molecule (47% to 57% of the mean size). Their spread doesn't show this error, and how it's shared among the steps is unknown.", "A random 162 steps were searched again on PET-MAD alone, about three times as hard and from another seed. In rev-vdW-DF2 its top was over 0.1 eV lower (about 14% of a typical barrier) in 24, and that much higher in 11. Only 10 of the lower ones were converged saddles that lead to the products, and those were at most 0.5 eV lower.", "As a test of the program alone, VASP made r²SCAN+rVV10 single points on the same structures for 1099 steps of smaller fragments without spin. Its barriers differed from our DFT code's by a mean 0.004 eV (0.6% of their mean size), and by at most 0.03."], "outcome": "The top is a saddle that was converged on DFT's forces, with a negative curvature along its mode. DFT relaxations from its two sides gave the structures before and after it. Those could stop at 0.05 eV/Å, so either may be a shelf and no true minimum.", "top_above_the_reactants_eV": {"rev-vdW-DF2": 0.36, "r²SCAN+rVV10": 0.38, "optB88-vdW": 0.36, "RPBE": 0.32, "range": "0.06 eV, 17% of their mean size (0.02 eV without RPBE)"}, "reaction_energy_eV": {"rev-vdW-DF2": 0.28, "r²SCAN+rVV10": 0.34, "optB88-vdW": 0.28, "RPBE": 0.16, "range": "0.18 eV, 68% of their mean size (0.06 eV without RPBE)", "signs": "agree"}, "rates": {"about": "By transition-state theory, at kT/h over the highest in free energy of the top and the two sides, with no tunnelling, diffusion or count of equivalent paths. Where two fragments meet, a constant is per site, and is to be multiplied by both coverages. The adsorbate's atoms vibrate harmonically on a rigid slab, with imaginary modes and those under 50 cm⁻¹ raised to that, which understates the entropy of what is loosely bound.", "°C": [200, 300, 400], "forward": {"rev-vdW-DF2_zero_point_change_to_the_top_eV": 0.01, "rev-vdW-DF2_prefactor_over_the_top_at_300_°C_per_s": "8.3e+11", "log10_rate_constant_per_s": {"rev-vdW-DF2": [8.1, 8.7, 9.2], "r²SCAN+rVV10": [7.8, 8.5, 9.0], "optB88-vdW": [8.0, 8.7, 9.2], "RPBE": [8.5, 9.1, 9.5], "range": [0.7, 0.6, 0.5], "range_without_RPBE": [0.3, 0.2, 0.2]}}, "backward": {"rev-vdW-DF2_zero_point_change_to_the_top_eV": 0.01, "rev-vdW-DF2_prefactor_over_the_top_at_300_°C_per_s": "2.8e+11", "log10_rate_constant_per_s": {"rev-vdW-DF2": [10.5, 10.6, 10.8], "r²SCAN+rVV10": [10.9, 11.0, 11.1], "optB88-vdW": [10.4, 10.6, 10.7], "RPBE": [9.7, 10.0, 10.2], "range": [1.2, 1.0, 0.9], "range_without_RPBE": [0.5, 0.4, 0.4]}}}, "in_rev-vdW-DF2": {"apart": {"Al(C2H5)(CH3)*": "Al to 4 Al and 1 Ta", "Al(C2H5)*": "Al to 3 Al and 1 Ta", "CH3*": "C to 1 Al"}, "along_the_path": {"before": {"eV_against_the_top_on_the_structures_mesh": -0.31, "parting_Al1–C9_Å": 2.17, "bonded": "Al to 3 Al and 1 Ta; C to 1 Al"}, "top": {"eV_against_the_top_on_the_structures_mesh": 0.0, "parting_Al1–C9_Å": 3.4, "bonded": "Al to 5 Al and 1 Ta; C to 1 Al"}, "after": {"eV_against_the_top_on_the_structures_mesh": -0.07, "parting_Al1–C9_Å": 3.95, "bonded": "Al to 3 Al and 1 Ta; C to 1 Al"}}, "at_the_top": {"bonds_to_the_slab_Å": {"Al1–Al(s)": [2.55, 2.67, 2.71, 3.04, 3.05], "Al1–Ta(s)": [3.21], "C9–Al(s)": [2.03]}, "own_bonds_Å": {"Al1–C2": 2.0, "C2–C5": 1.53}, "bader_charge_e": -0.77, "bader_charges_e": {"Al1": 0.6, "C2": -0.63, "C5": 0.03, "C9": -0.67}, "work_function_eV": {"clean": 4.01, "with_it": 4.04}, "d_band_centre_of_the_bonded_atoms_when_clean_eV": 0.47, "largest_move_of_a_slab_atom_Å": 0.53, "wavenumbers_cm-1": "47 55 63 98 113 126 158 182 194 233 264 443 565 597 606 635 898 929 983 1140 1147 1209 1360 1388 1392 1401 1440 1447 2906 2918 2929 2966 2975 2976 2988 2999", "structure_Å": "Al1 0.00 0.00 1.17; C2 -0.43 0.12 3.11; H3 0.44 -0.31 3.63; H4 -0.46 1.19 3.38; C5 -1.72 -0.58 3.54; H6 -1.69 -1.66 3.29; H7 -1.89 -0.50 4.62; H8 -2.60 -0.16 3.03; C9 1.31 -2.91 2.34; H10 1.93 -2.17 2.87; H11 1.86 -3.87 2.34; H12 0.39 -3.07 2.92; Ta(s) 2.19 -0.01 -1.18; Al(s) -0.55 0.00 -1.32; Al(s) -1.82 -2.14 0.00; Al(s) 0.87 2.24 0.00; Al(s) 0.86 -2.45 0.42; Al(s) -1.84 2.15 0.02"}}, "doubts": ["Some of these results are doubtful; see the notes after them."], "notes_on_the_results": {"doubts": ["On a rigid slab the saddle has no imaginary mode, so its lowest one is left out of the rates."]}, "run_times": ["a search for a fragment's poses with the learned potential PET-MAD (96 atoms): 989 s on 16 vCPUs (Intel Xeon).", "a search for a step's saddles with the learned potential PET-MAD (96 atoms): 1,085 s on 16 vCPUs (Intel Xeon).", "rev-vdW-DF2 search for a saddle and its ends in our DFT code, with the learned potential PET-MAD choosing the steps, 2 runs (96 atoms): 1,312 to 4,559 s each on 16 vCPUs (AMD EPYC, Intel Xeon).", "rev-vdW-DF2 relaxation of a slab in our DFT code (84 atoms): 35 s on 16 vCPUs (AMD EPYC).", "rev-vdW-DF2 single point on a slab in our DFT code, with a search for lower electronic states, 3 runs (84 to 96 atoms): 17 to 788 s each on 16 vCPUs (AMD EPYC, Intel Xeon).", "r²SCAN+rVV10 single point on a slab in our DFT code, with a search for lower electronic states, 2 runs (84 to 96 atoms): 101 to 172 s each on 16 vCPUs (AMD EPYC).", "optB88-vdW single point on a slab in our DFT code, with a search for lower electronic states, 2 runs (84 to 96 atoms): 38 to 71 s each on 16 vCPUs (AMD EPYC, Intel Xeon).", "RPBE single point on a slab in our DFT code, with a search for lower electronic states, 2 runs (84 to 96 atoms): 43 to 48 s each on 16 vCPUs (AMD EPYC).", "searches for saddles and their ends with a learned potential, and not DFT (96 atoms): 33 s on one shared H100.", "rev-vdW-DF2 force constants of an adsorbate by finite differences in our DFT code, 2 runs (96 atoms): 1,379 to 2,574 s each on 16 vCPUs (AMD EPYC, Intel Xeon)."]}